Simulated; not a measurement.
{"formula": "RbRu2(P2O7)2", "space_group": "P-1", "property": "Mössbauer parameters", "of": {"nucleus": "99Ru"}, "method": {"name": "r²SCAN", "program": "dft", "known_error": "In our tests its isomer shifts missed 11 measured ones by 0.06 mm/s on average, of a range of 1.9."}, "notes": ["The parameters are for atoms at rest. Velocities are for the γ ray of 89.4 keV. The coupling is eQVzz, for the excited level's tabulated quadrupole moment Q of +231 mb (Stone, IAEA, INDC(NDS)-0833, 2021). A site's number counts its element's sites in the structure's order.", "The hyperfine field rests on the calculated magnetic order, leaves out its orbital and dipolar parts, which can be as large, and isn't given as a value. In our tests on two oxides, with parallel spins, it was 0.9 and 2.9 times the measured one.", "The isomer shift is against Ru metal, from the density at the nucleus by a straight line that is fitted to the measured shifts of 11 sites. Four of those are complex ions, which we calculated in salts of our own choice. We haven't compared this nucleus's calculated couplings with measured ones.", "The gradients are those of the magnetic state, whose order, uneven filling of the orbitals or slight distortion can give a site a gradient or an asymmetry that the structure's symmetry forbids.", "The gradient at Ru depends on how its open d shell is filled, which spin–orbit coupling, left out here, can change. In our tests on four salts of Fe with nearly degenerate d orbitals, the splittings were mostly 1.6 to 3 times too large.", "The remaining notes are on the crystal's structure and ground state.", "r²SCAN can choose the wrong magnetic order, or give one to a crystal that really has none."], "caution": "The crystal's structure or ground state is in some doubt; see the notes after the results.", "values": {"sites": {"Ru1": {"isomer_shift_mm_per_s": -0.64, "quadrupole_coupling_mm_per_s": -1.3, "Vzz_1e21_V_per_m2": -16.7, "asymmetry": 0.36, "Vzz_axis": "towards a neighbouring O", "contact_hyperfine_field_T": null}, "Ru2": {"isomer_shift_mm_per_s": -0.39, "quadrupole_coupling_mm_per_s": -1.48, "Vzz_1e21_V_per_m2": -19.0, "asymmetry": 0.65, "Vzz_axis": "at 44° to its shortest bond (to O)", "contact_hyperfine_field_T": null}}, "mean_isomer_shift_mm_per_s": -0.52}, "structure": {"cell": {"a": 4.816, "b": 7.274, "c": 7.887, "alpha": 91.08, "beta": 92.51, "gamma": 105.62}, "sites": [["Rb", "1a", 0, 0, 0], ["Ru", "1b", 0, 0, 0.5], ["Ru", "1e", 0.5, 0.5, 0], ["P", "2i", 0.0281, 0.6189, 0.752], ["P", "2i", 0.3815, 0.7541, 0.311], ["O", "2i", 0.0965, 0.8047, 0.6633], ["O", "2i", 0.1198, 0.3668, 0.0817], ["O", "2i", 0.1879, 0.5471, 0.3618], ["O", "2i", 0.1958, 0.8939, 0.3145], ["O", "2i", 0.3057, 0.5599, 0.7899], ["O", "2i", 0.3665, 0.2035, 0.5607], ["O", "2i", 0.4655, 0.7386, 0.1253]], "relaxed_in": "r²SCAN", "starting_structure": "a guess, made by putting other elements into another crystal's structure, and relaxing or resizing it with learned potentials"}, "ground_state": {"method": "r²SCAN", "program": "dft", "energy_above_hull_meV_per_atom": 0, "magnetic_order": "antiferromagnetic"}, "notes_on_the_results": {"notes": ["At Ru1 the calculation gives a contact hyperfine field of size 23.3 T.", "At Ru2 the calculation gives a contact hyperfine field of size 32.5 T.", "By Löwdin's projections, Ru1's d orbitals hold 6.28 electrons, and dxy + dx²−y² − (dxz + dyz)/2 − dz² is −0.64, with z along the axis of Vzz; Ru2's d orbitals hold 6.14 electrons, and dxy + dx²−y² − (dxz + dyz)/2 − dz² is −0.46, with z along the axis of Vzz. These counts move charge from anions to cations, so they compare only between sites with like neighbours, and to about 0.03 electron. A positive imbalance makes Vzz more positive, but uneven p orbitals, which aren't counted, often outweigh it.", "The remaining notes are on the crystal's structure and ground state.", "Without a U, the gap in r²SCAN of a compound with moments on an open d shell can be several times too narrow.", "The ground state leaves out spin–orbit coupling, which is strong on Ru, and can change or remove the moments, and with them the order and any gap."]}, "run_times": {"this_property": ["r²SCAN single point with electric field gradients (42 atoms, 192 k-points, spin-polarised): 6.1 min on 16 vCPUs (Intel Xeon).", "r²SCAN single point (42 atoms, 192 k-points, spin-polarised): 11 min on 16 vCPUs (Intel Xeon).", "Together these used 4.5 vCPU-hours."]}}